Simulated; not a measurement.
{"material": "amorphous SiO₂/largely crystalline HfO₂ with an oxide layer of 50% W and 50% Zr", "family": "dipole layers between amorphous silica and largely crystalline hafnia", "design": {"dopant": "W", "codopant": "Zr", "share": 50}, "added_cations_1e14_per_cm2": {"W": 3.63, "Zr": 3.63}, "method": "Learned potentials made this structure. NEP89 quenched the two films, and PET-MAD relaxed them, and then, with every mass set to 25 u, melted the middle of the stack at 5000 K, held it at 3200 K for 4.5 ps, cooled it to 1400 K in 9 ps and then to 100 K, and relaxed it. r²SCAN at 500 eV (PAW, Γ point, dipole correction) then relaxed it for up to 12 steps, towards 0.12 eV/Å. Atoms tagged 0 stayed where the potentials put them, and those tagged 2 moved as one body. The undoped stacks' and crystalline oxides' values were calculated beforehand in the DFT code, with the same PAW files. A threshold shift is the vacuum step of a blank, which is the same stack with a layer of HfO₂, less this stack's.", "check_against_measurements": "This method missed its check: for six elements, differences between mean shifts were 0.32 V off, where 0.25 was allowed and predicting no change gives 0.44. That supports a large change's direction, and not its size. The other quantities are unchecked. No measured shift was compared for W. No measured shift was compared for Zr.", "limits": "There is no silicon channel, gate metal or fixed charge, and the layer was put at the interface by hand. The potentials have no explicit long-range electrostatics. PET-MAD's energies favour large dipoles more than r²SCAN's do, so it probably exaggerates differences between layers. The slab's free faces can set its gap. The melt's height is fixed by an assumed volume for each oxide, which the added thickness mostly repeats.", "note": "This is one small glass. Its step scatters from glass to glass by 0.6 to 1.2 V, depending on the layer, so only the mean of many is a prediction. A state's shares are as the DFT code divides it among the atoms, and another division would give other shares.", "zero_of_the_shifts": "The blank only adds HfO₂ to HfO₂, which should shift nothing, yet its vacuum step lies 0.26 ± 0.05 V from that of the stack with no layer, for an unknown cause. So the zero of these shifts is unsure by about that much, and those from the blank were mostly more negative than the measured ones. This layer's mean shift is negative from the blank and positive from the stack with no layer, so the calculation doesn't show which way it moves a threshold.", "threshold_shift_of_all_cells_V": {"mean": -0.053, "standard_error": 0.065, "cells": 128, "mean_from_the_stack_with_no_layer": 0.211}, "r2SCAN": {"vacuum_step_hafnia_less_silica_eV": -1.995, "slab_gap_eV": 3.225, "highest_filled_state_shares": {"Si": 0.02, "O": 0.94, "Hf": 0.0, "Zr": 0.03, "W": 0.0}, "lowest_empty_state_shares": {"Si": 0.01, "O": 0.39, "Hf": 0.03, "Zr": 0.04, "W": 0.53}, "threshold_shift_V": 0.487, "largest_force_left_eV_per_angstrom": 0.082, "dopants": {"W": {"effective_coordination_number": 4.01, "oxygen_bond_angstrom": 1.79, "share_of_its_oxygens_on_Si": 0.19, "share_of_its_oxygens_on_Hf": 0.25}, "Zr": {"effective_coordination_number": 4.91, "oxygen_bond_angstrom": 2.078, "share_of_its_oxygens_on_Si": 0.3, "share_of_its_oxygens_on_Hf": 0.3}}, "Si_O_Si_bridges": 45, "oxygens_on_one_Si": 7, "O_O_bonds": 0}, "structure_from_the_learned_potentials": {"cell_angstrom": [10.5, 10.5, 30.0], "elements": "Si O O O O O O Si O Si O O Si O Si Si O O O O O O O Si O Si Si Si O Si O O Si O Si O O O Si Si O O O O O O Si Si O O O O O O Si Si O O O O O Si Si O O O O Si O Si O Si O Hf Hf O Hf Hf Hf O O Hf Hf O O Hf Hf O Hf O O O O O O O Hf O Hf Hf O O O Hf O O O O O O Hf O O Hf O O O Hf O O O Hf O O O Hf O Hf O O O O O O O Hf Hf O Hf Hf O O O O O O O Zr O O O O O O O O W W O W O O O Zr O O W O O O Zr Zr", "tags": "0001010101010001011001101010100111000001011010011110001100101100101111101222212122212212112121222111122122112211111112222221122111212121122121111111111111111111111111111111", "positions_angstrom": [[4.192, 7.309, 6.262], [10.113, 2.678, 6.938], [5.676, 0.878, 5.14], [4.256, 4.504, 12.182], [7.445, 2.252, 6.645], [6.728, 7.732, 12.358], [2.158, 2.069, 6.416], [5.358, 8.346, 11.814], [2.629, 6.923, 6.034], [0.18, 0.64, 11.571], [1.363, 6.406, 8.362], [4.178, 7.226, 12.15], [7.486, 5.762, 8.596], [6.693, 7.176, 8.483], [5.198, 10.013, 5.959], [8.212, 0.34, 9.751], [8.448, 8.192, 6.395], [7.78, 5.224, 10.098], [9.386, 8.493, 12.486], [10.499, 6.681, 5.994], [5.989, 3.708, 5.272], [2.383, 5.701, 10.771], [0.579, 7.569, 10.617], [3.377, 1.341, 7.212], [5.226, 7.289, 17.779], [1.363, 6.176, 6.734], [8.975, 4.291, 13.507], [5.959, 2.256, 6.022], [5.247, 9.899, 12.362], [1.162, 3.162, 7.098], [6.44, 9.789, 6.98], [8.893, 3.6, 11.964], [1.077, 6.192, 9.947], [9.357, 0.184, 10.83], [8.837, 1.728, 7.242], [5.156, 6.067, 5.902], [8.263, 9.516, 8.798], [6.666, 4.734, 7.642], [5.213, 7.354, 9.1], [8.771, 1.271, 13.882], [4.788, 8.552, 5.356], [5.384, 2.06, 12.249], [4.812, 5.994, 9.928], [4.737, 2.256, 7.122], [6.814, 0.582, 10.54], [1.644, 3.34, 8.653], [6.424, 5.077, 6.048], [6.234, 0.672, 12.062], [8.463, 2.826, 14.313], [3.427, 2.751, 10.532], [10.176, 1.233, 13.023], [8.926, 6.031, 7.912], [8.643, 1.626, 8.85], [3.774, 10.405, 6.628], [4.006, 2.893, 12.022], [9.064, 4.959, 11.058], [4.245, 7.67, 7.859], [7.83, 5.786, 5.547], [5.248, 8.54, 10.188], [1.404, 4.589, 6.411], [1.086, 9.831, 11.799], [0.426, 8.341, 12.04], [8.938, 6.659, 6.402], [8.978, 0.225, 6.63], [10.465, 4.406, 14.216], [2.813, 1.052, 8.709], [10.413, 5.072, 10.196], [2.185, 2.194, 9.682], [1.021, 1.701, 10.686], [3.903, 5.851, 11.294], [9.152, 5.85, 12.452], [8.029, 9.513, 7.188], [3.588, 1.172, 15.569], [9.578, 1.571, 24.434], [4.33, 9.404, 23.333], [0.831, 7.965, 24.857], [6.079, 1.569, 24.434], [1.034, 3.357, 19.345], [9.578, 6.82, 24.433], [4.24, 9.722, 21.079], [2.58, 8.288, 23.04], [7.828, 9.407, 23.336], [2.579, 6.817, 24.43], [4.296, 4.469, 21.233], [0.826, 5.525, 24.799], [0.829, 4.154, 23.331], [9.587, 5.722, 20.682], [7.824, 5.527, 24.806], [2.572, 0.629, 20.704], [0.794, 9.698, 21.255], [7.83, 2.719, 24.86], [7.954, 9.625, 21.198], [6.079, 3.04, 23.044], [2.368, 9.782, 19.271], [7.83, 7.969, 24.86], [4.328, 7.966, 24.859], [7.827, 4.157, 23.334], [0.873, 4.471, 21.123], [8.018, 8.52, 19.442], [6.045, 0.455, 20.662], [7.646, 6.884, 20.553], [2.579, 3.037, 23.039], [4.327, 2.716, 24.858], [4.149, 8.655, 19.123], [7.824, 0.278, 24.808], [9.567, 0.318, 22.849], [6.068, 1.66, 18.913], [9.023, 0.397, 15.263], [0.831, 2.716, 24.858], [2.574, 0.313, 22.848], [2.672, 5.944, 20.706], [9.68, 7.192, 19.171], [4.508, 6.986, 20.576], [4.283, 3.195, 19.41], [9.312, 1.398, 17.921], [0.414, 9.466, 16.894], [7.504, 0.675, 13.085], [0.829, 9.404, 23.332], [9.578, 8.292, 23.045], [6.074, 0.317, 22.848], [0.826, 0.275, 24.801], [4.329, 4.155, 23.331], [2.576, 5.563, 22.847], [7.913, 1.653, 20.619], [6.045, 4.39, 19.301], [6.079, 6.818, 24.433], [6.073, 5.566, 22.847], [6.027, 5.704, 20.813], [2.585, 2.014, 19.186], [0.853, 6.961, 21.059], [4.329, 0.275, 24.804], [9.576, 4.165, 19.337], [6.08, 8.29, 23.045], [6.159, 9.295, 19.486], [9.566, 5.567, 22.848], [5.077, 1.23, 17.047], [9.585, 0.552, 20.821], [9.578, 3.042, 23.045], [2.579, 1.568, 24.431], [0.848, 8.38, 19.627], [4.328, 5.524, 24.803], [6.355, 1.806, 15.673], [7.837, 4.42, 21.185], [0.631, 1.765, 20.643], [2.481, 7.305, 19.098], [2.744, 4.084, 15.102], [7.998, 9.293, 17.417], [1.064, 8.033, 15.153], [3.518, 7.604, 15.483], [4.45, 9.956, 17.645], [2.877, 2.156, 12.997], [0.937, 2.15, 15.331], [7.827, 5.155, 14.344], [1.695, 10.073, 14.491], [1.192, 6.152, 16.011], [7.745, 3.771, 17.278], [5.105, 7.02, 16.007], [2.212, 1.263, 14.515], [4.411, 1.71, 20.88], [1.158, 4.384, 15.668], [9.698, 9.764, 19.242], [2.683, 4.562, 19.255], [6.484, 7.749, 15.136], [8.218, 7.347, 13.658], [9.633, 7.815, 15.057], [4.438, 3.027, 17.44], [9.361, 10.376, 17.008], [1.258, 7.634, 13.245], [5.35, 5.258, 15.738], [0.869, 3.748, 17.33], [6.811, 3.727, 15.654], [7.728, 3.231, 19.238]]}, "structure_after_r2SCAN": {"cell_angstrom": [10.5, 10.5, 30.0], "elements": "Si O O O O O O Si O Si O O Si O Si Si O O O O O O O Si O Si Si Si O Si O O Si O Si O O O Si Si O O O O O O Si Si O O O O O O Si Si O O O O O Si Si O O O O Si O Si O Si O Hf Hf O Hf Hf Hf O O Hf Hf O O Hf Hf O Hf O O O O O O O Hf O Hf Hf O O O Hf O O O O O O Hf O O Hf O O O Hf O O O Hf O O O Hf O Hf O O O O O O O Hf Hf O Hf Hf O O O O O O O Zr O O O O O O O O W W O W O O O Zr O O W O O O Zr Zr", "tags": "0001010101010001011001101010100111000001011010011110001100101100101111101222212122212212112121222111122122112211111112222221122111212121122121111111111111111111111111111111", "positions_angstrom": [[4.192, 7.309, 6.262], [10.113, 2.678, 6.938], [5.676, 0.878, 5.14], [4.335, 4.522, 12.147], [7.445, 2.252, 6.645], [6.85, 7.783, 12.297], [2.158, 2.069, 6.416], [5.447, 8.366, 11.799], [2.629, 6.923, 6.034], [0.227, 0.716, 11.542], [1.363, 6.406, 8.362], [4.29, 7.229, 12.166], [7.486, 5.762, 8.596], [6.693, 7.176, 8.483], [5.198, 10.013, 5.959], [8.258, 0.332, 9.746], [8.448, 8.192, 6.395], [7.788, 5.256, 10.101], [9.509, 8.582, 12.475], [10.499, 6.681, 5.994], [5.989, 3.708, 5.272], [2.416, 5.75, 10.805], [0.663, 7.648, 10.583], [3.377, 1.341, 7.212], [5.593, 7.416, 17.706], [1.363, 6.176, 6.734], [8.992, 4.419, 13.486], [5.959, 2.256, 6.022], [5.326, 9.911, 12.381], [1.162, 3.162, 7.098], [6.44, 9.789, 6.98], [8.916, 3.692, 11.959], [1.12, 6.236, 9.953], [9.445, 0.191, 10.777], [8.837, 1.728, 7.242], [5.156, 6.067, 5.902], [8.263, 9.516, 8.798], [6.666, 4.734, 7.642], [5.213, 7.354, 9.1], [8.819, 1.424, 13.832], [4.788, 8.552, 5.356], [5.487, 2.092, 12.184], [4.819, 5.993, 9.911], [4.737, 2.256, 7.122], [6.876, 0.553, 10.552], [1.644, 3.34, 8.653], [6.424, 5.077, 6.048], [6.306, 0.683, 12.064], [8.497, 2.964, 14.268], [3.501, 2.775, 10.48], [10.198, 1.338, 12.958], [8.926, 6.031, 7.912], [8.643, 1.626, 8.85], [3.774, 10.405, 6.628], [4.118, 2.922, 11.949], [9.086, 5.034, 11.046], [4.245, 7.67, 7.859], [7.83, 5.786, 5.547], [5.262, 8.55, 10.181], [1.404, 4.589, 6.411], [1.171, 9.934, 11.758], [0.54, 8.44, 11.994], [8.938, 6.659, 6.402], [8.978, 0.225, 6.63], [10.5, 4.556, 14.181], [2.813, 1.052, 8.709], [10.444, 5.139, 10.203], [2.227, 2.22, 9.672], [1.067, 1.802, 10.701], [3.951, 5.879, 11.298], [9.19, 5.946, 12.421], [8.029, 9.513, 7.188], [3.596, 1.493, 15.79], [10.133, 1.925, 24.257], [4.885, 9.759, 23.156], [1.387, 8.32, 24.68], [6.634, 1.924, 24.258], [1.616, 3.652, 19.151], [10.133, 7.175, 24.256], [4.761, 10.053, 20.924], [3.135, 8.642, 22.864], [8.383, 9.762, 23.159], [3.135, 7.172, 24.253], [4.848, 4.768, 21.04], [1.381, 5.879, 24.623], [1.384, 4.508, 23.154], [10.122, 6.026, 20.509], [8.379, 5.881, 24.629], [3.128, 0.946, 20.512], [1.333, 10.042, 21.075], [8.385, 3.074, 24.683], [8.518, 9.957, 21.037], [6.635, 3.394, 22.868], [2.926, 10.082, 19.092], [8.386, 8.323, 24.684], [4.884, 8.32, 24.682], [8.383, 4.511, 23.157], [1.433, 4.786, 20.933], [8.537, 8.82, 19.321], [6.548, 0.766, 20.491], [8.189, 7.181, 20.404], [3.134, 3.392, 22.862], [4.882, 3.071, 24.682], [4.681, 8.897, 18.973], [8.379, 0.632, 24.632], [10.122, 0.672, 22.672], [6.416, 1.861, 18.73], [9.184, 0.608, 15.229], [1.387, 3.07, 24.681], [3.13, 0.668, 22.671], [3.204, 6.238, 20.528], [10.218, 7.505, 19.027], [5.041, 7.269, 20.434], [4.881, 3.514, 19.226], [9.634, 1.723, 17.857], [0.765, 9.769, 16.732], [7.57, 0.726, 13.093], [1.385, 9.758, 23.155], [10.133, 8.646, 22.868], [6.63, 0.671, 22.672], [1.381, 0.629, 24.624], [4.884, 4.509, 23.155], [3.131, 5.917, 22.67], [8.414, 1.951, 20.401], [6.647, 4.639, 19.167], [6.634, 7.172, 24.256], [6.628, 5.92, 22.67], [6.584, 5.992, 20.638], [3.215, 2.296, 18.909], [1.388, 7.281, 20.911], [4.885, 0.629, 24.627], [10.134, 4.479, 19.145], [6.635, 8.645, 22.868], [6.663, 9.547, 19.394], [10.122, 5.921, 22.671], [5.321, 1.414, 16.927], [10.114, 0.888, 20.635], [10.134, 3.396, 22.868], [3.134, 1.922, 24.255], [1.378, 8.692, 19.479], [4.884, 5.878, 24.626], [6.508, 1.891, 15.52], [8.417, 4.743, 21.031], [1.205, 2.065, 20.402], [2.987, 7.588, 18.954], [2.84, 4.137, 14.776], [8.416, 9.548, 17.345], [1.258, 8.206, 15.076], [3.69, 7.901, 15.49], [5.018, 10.017, 17.372], [3.032, 2.174, 12.956], [0.961, 2.287, 15.21], [7.875, 5.309, 14.339], [1.945, 10.27, 14.398], [1.427, 6.269, 15.839], [8.123, 3.963, 17.058], [5.311, 7.32, 15.927], [2.367, 1.466, 14.537], [4.928, 2.055, 20.753], [1.322, 4.517, 15.486], [10.214, 10.081, 19.07], [3.246, 4.852, 19.055], [6.698, 8.044, 15.048], [8.327, 7.474, 13.646], [9.84, 7.958, 15.027], [5.199, 3.467, 17.179], [9.725, 10.68, 16.928], [1.426, 7.774, 13.185], [5.456, 5.594, 15.555], [1.284, 3.875, 17.173], [6.805, 3.897, 15.69], [8.343, 3.496, 18.975]]}, "run_times": ["melt and quench of 2 cells with the learned potential PET-MAD, 64 runs (172 atoms): 2,809 to 6,011 s each on 4 vCPUs (AMD EPYC, Intel Xeon).", "r²SCAN relaxation, 128 runs (172 atoms): 131 to 934 s each on 16 vCPUs (AMD EPYC, Intel Xeon).", "HSE06 single point, 4 runs (172 atoms): 763 to 1,164 s each on 16 vCPUs (Intel Xeon)."]}